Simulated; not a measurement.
{"title": "Te in place of Si, by its depth in H-covered Si(001)-2×1", "sort": "surface segregation", "process": "epitaxy on Si from the vapour, or its doping, pretreatment or contamination", "equation": "Te (deep) + Si (shallow) → Te (shallow) + Si (deep)", "surface": "H-covered Si(001)-2×1: rows of dimers, eight to a cell. Each dangling bond bears H.", "series": [{"series": "surface segregation, as the dopant changes (crystal: Si; face: (001)-2×1; cover: H)", "what_changes": "the dopant", "here": "Te"}, {"series": "surface segregation, as the cover changes (dopant: Te; crystal: Si; face: (001)-2×1)", "what_changes": "the cover", "here": "H"}, {"series": "surface segregation, as the crystal changes (dopant: Te; face: (001)-2×1; cover: H)", "what_changes": "the crystal", "here": "Si"}, {"series": "surface segregation, as the face changes (dopant: Te; crystal: Si; cover: H)", "what_changes": "the face", "here": "(001)-2×1"}, {"series": "surface segregation, as the strain changes (dopant: Te; crystal: Si; face: (001)-2×1; cover: H)", "what_changes": "the strain", "here": "none"}], "method": {"slab": "The slab has 14 atomic layers, and was built at the bulk's r²SCAN+rVV10 lattice constants. Its lowest two layers are held, as is the underside's ending of H. The top's reconstruction and cover were chosen, and weren't tested against others. The dopant was relaxed from the lattice's sites, and from those with four neighbours in the lattice also with one bond stretched. No other form, such as an interstitial, was searched for. For this record DFT relaxed all but the 64 held atoms of the slab's 272 (Si₂₂₃H₄₈Te), in a periodic cell of 15.37 by 15.37 Å at 90° (2.36 nm²) that is 32.5 Å high.", "dft": "Plane-wave PAW DFT in our DFT code, with a cutoff of 510 eV (around which the plane waves fade out), the single k-point (0.25, 0.25), Gaussian smearing of 0.02 eV and a dipole correction. Each gas is one molecule in a box, at the same cutoff. Structures were converged on r²SCAN+rVV10's own forces, to 0.03 eV/Å unless a doubt says otherwise, by our optimiser, in which a learned potential only chooses the next point. Each energy is then a single point with a search for lower electronic states, magnetic ones included. The values in HSE06-D3(BJ), rev-vdW-DF2 and RPBE are such single points on r²SCAN+rVV10's structures, and not those methods' own minima or saddles. RPBE has no dispersion term, so can put a state that dispersion binds, as it does a large adsorbed molecule, far too high.", "search": "Each slab was relaxed by DFT from the built lattice, with no search for rebuilt forms, so a lower form may exist."}, "known_errors": ["This sort of step missed our check against measurements. Against 6 measured segregation enthalpies on Si(001) and Ge(001), r²SCAN+rVV10 was off by 0.29 eV on average (53% of their mean size), and too low in 4. On the same structures the error was 0.30 eV (53%) in HSE06-D3(BJ), 0.26 eV (47%) in rev-vdW-DF2, 0.28 eV (51%) in RPBE. Of 9 differences over 0.3 eV between those cases, r²SCAN+rVV10 had the right sign in 8, and was off by 0.39 eV (72%) on average. The references are all one laboratory's, from growth that may not have reached equilibrium, and no compound was checked.", "On our structures, mostly of non-metals, VASP's single points repeated 133 of r²SCAN+rVV10's barriers to 0.008 eV on average (1% of their mean size), and 159 reaction energies to 0.012 eV (1%). A finer k-mesh moved such values by under 0.01 eV on average (under 1%), and by 0.17 eV at most.", "Segregation energies can depend more on the k-mesh than that average, where the dopant gives a carrier. A dopant can also give its carrier to the surface's own states, and its energy then needn't have levelled off by the deep reference's layer.", "Energies are electronic ones, extrapolated to no smearing, with no zero-point, thermal or entropy terms and no spin–orbit coupling. They hold for this slab and coverage, and the slab's size wasn't varied for this case."], "doubts": ["Some of these results are doubtful; see the notes after them."], "values": [{"quantity": "segregation energy to the top atomic layer", "definition": "The neutral slab's energy with the Te atom there, less that with it in the ninth atomic layer, so it's negative where the shallower site is favoured. There is one Te atom to 236 Å² of the face, so neither state is the dilute bulk's. In a covered site the Te atom starts bonded to that site's H.", "eV": {"r²SCAN+rVV10": -0.86, "HSE06-D3(BJ)": -0.92, "rev-vdW-DF2": -0.77, "RPBE": -0.8}, "agreement": "The slab's 3 methods with dispersion agree on the sign, and span 0.15 eV, or 17% of r²SCAN+rVV10's value. RPBE, without dispersion, has the same sign as r²SCAN+rVV10."}, {"quantity": "segregation energy to the second atomic layer", "definition": "As for the value before, at this site.", "eV": {"r²SCAN+rVV10": -0.4, "HSE06-D3(BJ)": -0.39, "rev-vdW-DF2": -0.37, "RPBE": -0.38}, "agreement": "The slab's 3 methods with dispersion agree on the sign, and span 0.03 eV, or 8% of r²SCAN+rVV10's value. RPBE, without dispersion, has the same sign as r²SCAN+rVV10."}, {"quantity": "segregation energy to the third atomic layer (between the dimer rows)", "definition": "As for the value before, at this site.", "eV": {"r²SCAN+rVV10": -0.03, "HSE06-D3(BJ)": 0.01, "rev-vdW-DF2": -0.04, "RPBE": -0.07}, "agreement": "The slab's 3 methods with dispersion lie on both sides of zero, and span 0.05 eV."}, {"quantity": "segregation energy to the third atomic layer (under a dimer row)", "definition": "As for the value before, at this site.", "eV": {"r²SCAN+rVV10": -0.26, "HSE06-D3(BJ)": -0.41, "rev-vdW-DF2": -0.29, "RPBE": -0.27}, "agreement": "The slab's 3 methods with dispersion agree on the sign, and span 0.15 eV, or 58% of r²SCAN+rVV10's value. RPBE, without dispersion, has the same sign as r²SCAN+rVV10."}, {"quantity": "segregation energy to the fourth atomic layer (between the dimer rows)", "definition": "As for the value before, at this site.", "eV": {"r²SCAN+rVV10": -0.09, "HSE06-D3(BJ)": -0.05, "rev-vdW-DF2": -0.1, "RPBE": -0.11}, "agreement": "The slab's 3 methods with dispersion agree on the sign, and span 0.05 eV. RPBE, without dispersion, has the same sign as r²SCAN+rVV10."}, {"quantity": "segregation energy to the fourth atomic layer (under a dimer row)", "definition": "As for the value before, at this site.", "eV": {"r²SCAN+rVV10": 0.21, "HSE06-D3(BJ)": 0.18, "rev-vdW-DF2": 0.2, "RPBE": 0.2}, "agreement": "The slab's 3 methods with dispersion agree on the sign, and span 0.03 eV, or 14% of r²SCAN+rVV10's value. RPBE, without dispersion, has the same sign as r²SCAN+rVV10."}, {"quantity": "segregation energy to the sixth atomic layer", "definition": "As for the value before, at this site.", "eV": {"r²SCAN+rVV10": 0.01, "HSE06-D3(BJ)": 0.0, "rev-vdW-DF2": 0.01, "RPBE": 0.01}, "agreement": "The slab's 3 methods with dispersion span 0.01 eV."}, {"quantity": "segregation energy to the top atomic layer, with that site's H gone to the gas as ½ H₂", "definition": "The energy of the slab with a bare Te atom in its top layer and of half a H₂ molecule, less that of the wholly covered slab with the Te atom in the ninth atomic layer.", "eV": {"r²SCAN+rVV10": -1.55, "HSE06-D3(BJ)": -1.52, "rev-vdW-DF2": -1.47, "RPBE": -1.57}, "agreement": "The slab's 3 methods with dispersion agree on the sign, and span 0.08 eV, or 5% of r²SCAN+rVV10's value. RPBE, without dispersion, has the same sign as r²SCAN+rVV10."}], "notes": ["HSE06-D3(BJ)'s values are less sure, since the program warned of the state “Te in the fourth atomic layer (under a dimer row)” and the state “Te in the top atomic layer, without that site's H” (gap may close)."], "states": {"about": "All of these are r²SCAN+rVV10's, unless a key names another method. An atom's number is its place in the cell, and a bonded neighbour is any atom within about 1.3 times the sum of the covalent radii, which at a saddle can be a mere contact. Bader's charges are left out where their basins were doubtful, and on a slab with covalent bonds between like atoms, where their signs can mislead. Löwdin's are on another scale, and are too positive by the electrons that their orbitals miss, as their mean shows. Atoms' moments are Hirshfeld's. A slab's gap and edges are those of the whole thin slab at its k-points, surface states and underside included, so they aren't the material's own. Those points omit Γ, so they can overstate even the slab's gap, and serve only to compare states. Where a molecule has no bound empty level, its LUMO is a state of its box. The dipole is the whole cell's, and is positive where its positive end is on top.", "each": [{"state": "Te in the top atomic layer", "formula": "Si₂₂₃H₄₈Te", "forms_relaxed_by_dft": 1, "bonded_neighbours_Å": {"Te11": "H271 1.85, Si23 2.61, Si12 2.62, Si27 2.88"}, "loewdin_charges_e": {"Te11": 0.42, "mean of all atoms": 0.04}, "gap_eV": {"r²SCAN+rVV10": 1.11, "HSE06-D3(BJ)": 1.47}, "band_edges_from_the_vacuum_eV": {"r²SCAN+rVV10": {"highest_filled": -4.75, "lowest_empty": -3.64}, "HSE06-D3(BJ)": {"highest_filled": -4.91, "lowest_empty": -3.45}}, "dipole_e_Å": 0.23, "positions_Å": "Te11 8.49 7.40 25.08; Si12 11.03 7.67 24.49; Si23 7.82 5.65 23.27; Si27 7.76 9.56 23.32; H271 9.23 5.88 25.81"}, {"state": "Te in the second atomic layer", "formula": "Si₂₂₃H₄₈Te", "forms_relaxed_by_dft": 2, "bonded_neighbours_Å": {"Te23": "Si11 2.68, Si7 2.69, Si39 2.69, Si38 2.78"}, "loewdin_charges_e": {"Te23": 0.3, "mean of all atoms": 0.04}, "gap_eV": {"r²SCAN+rVV10": 0.42, "HSE06-D3(BJ)": 0.61}, "band_edges_from_the_vacuum_eV": {"r²SCAN+rVV10": {"highest_filled": -4.02, "lowest_empty": -3.6}, "HSE06-D3(BJ)": {"highest_filled": -4.02, "lowest_empty": -3.42}}, "dipole_e_Å": 0.3, "positions_Å": "Si7 8.70 3.52 24.74; Si11 8.70 8.01 24.74; Te23 7.63 5.76 23.72; Si38 5.58 5.77 21.84; Si39 9.62 5.76 21.91"}, {"state": "Te in the third atomic layer (between the dimer rows)", "formula": "Si₂₂₃H₄₈Te", "forms_relaxed_by_dft": 2, "bonded_neighbours_Å": {"Te38": "Si22 2.67, Si23 2.68, Si54 2.74, Si58 2.75"}, "loewdin_charges_e": {"Te38": 0.3, "mean of all atoms": 0.04}, "gap_eV": {"r²SCAN+rVV10": 0.3, "HSE06-D3(BJ)": 0.42}, "band_edges_from_the_vacuum_eV": {"r²SCAN+rVV10": {"highest_filled": -3.85, "lowest_empty": -3.55}, "HSE06-D3(BJ)": {"highest_filled": -3.79, "lowest_empty": -3.37}}, "dipole_e_Å": 0.39, "positions_Å": "Si22 3.48 5.76 23.51; Si23 8.06 5.76 23.54; Te38 5.77 5.77 22.14; Si54 5.77 3.59 20.49; Si58 5.76 7.95 20.48"}, {"state": "Te in the third atomic layer (under a dimer row)", "formula": "Si₂₂₃H₄₈Te", "forms_relaxed_by_dft": 2, "bonded_neighbours_Å": {"Te39": "Si59 2.56, Si55 2.56, Si24 2.58"}, "loewdin_charges_e": {"Te39": 0.3, "mean of all atoms": 0.04}, "gap_eV": {"r²SCAN+rVV10": 0.79, "HSE06-D3(BJ)": 1.08}, "band_edges_from_the_vacuum_eV": {"r²SCAN+rVV10": {"highest_filled": -4.63, "lowest_empty": -3.84}, "HSE06-D3(BJ)": {"highest_filled": -4.75, "lowest_empty": -3.67}}, "dipole_e_Å": -0.03, "positions_Å": "Si24 11.45 5.77 23.35; Te39 9.39 5.76 21.81; Si55 9.64 3.70 20.32; Si59 9.64 7.83 20.32"}, {"state": "Te in the fourth atomic layer (between the dimer rows)", "formula": "Si₂₂₃H₄₈Te", "forms_relaxed_by_dft": 2, "bonded_neighbours_Å": {"Te58": "Si42 2.71, Si75 2.72, Si74 2.72, Si38 2.72"}, "loewdin_charges_e": {"Te58": 0.27, "mean of all atoms": 0.04}, "gap_eV": {"r²SCAN+rVV10": 0.25, "HSE06-D3(BJ)": 0.37}, "band_edges_from_the_vacuum_eV": {"r²SCAN+rVV10": {"highest_filled": -3.84, "lowest_empty": -3.59}, "HSE06-D3(BJ)": {"highest_filled": -3.78, "lowest_empty": -3.41}}, "dipole_e_Å": 0.38, "positions_Å": "Si38 5.77 5.49 22.33; Si42 5.77 9.86 22.31; Te58 5.76 7.68 20.71; Si74 3.65 7.69 19.00; Si75 7.88 7.69 19.01"}, {"state": "Te in the fourth atomic layer (under a dimer row)", "formula": "Si₂₂₃H₄₈Te", "forms_relaxed_by_dft": 2, "bonded_neighbours_Å": {"Te59": "Si39 2.63, Si43 2.63, Si76 2.67, Si75 2.67"}, "loewdin_charges_e": {"Te59": 0.33, "mean of all atoms": 0.04}, "gap_eV": {"r²SCAN+rVV10": 0.2, "HSE06-D3(BJ)": 0.31}, "band_edges_from_the_vacuum_eV": {"r²SCAN+rVV10": {"highest_filled": -3.75, "lowest_empty": -3.55}, "HSE06-D3(BJ)": {"highest_filled": -3.67, "lowest_empty": -3.36}}, "dipole_e_Å": 0.45, "positions_Å": "Si39 9.61 5.53 21.94; Si43 9.61 9.85 21.94; Te59 9.61 7.69 20.45; Si75 7.34 7.69 19.03; Si76 11.88 7.69 19.03"}, {"state": "Te in the sixth atomic layer", "formula": "Si₂₂₃H₄₈Te", "forms_relaxed_by_dft": 2, "bonded_neighbours_Å": {"Te87": "Si102 2.64, Si71 2.66, Si75 2.68, Si103 2.73"}, "loewdin_charges_e": {"Te87": 0.31, "mean of all atoms": 0.04}, "gap_eV": {"r²SCAN+rVV10": 0.21, "HSE06-D3(BJ)": 0.32}, "band_edges_from_the_vacuum_eV": {"r²SCAN+rVV10": {"highest_filled": -3.86, "lowest_empty": -3.66}, "HSE06-D3(BJ)": {"highest_filled": -3.78, "lowest_empty": -3.46}}, "dipole_e_Å": 0.28, "positions_Å": "Si71 7.61 3.60 19.39; Si75 7.61 7.95 19.41; Te87 7.67 5.78 17.86; Si102 5.53 5.77 16.31; Si103 9.90 5.76 16.29"}, {"state": "Te in the ninth atomic layer", "formula": "Si₂₂₃H₄₈Te", "forms_relaxed_by_dft": 2, "bonded_neighbours_Å": {"Te139": "Si122 2.66, Si151 2.66, Si155 2.66, Si123 2.71"}, "loewdin_charges_e": {"Te139": 0.31, "mean of all atoms": 0.04}, "gap_eV": {"r²SCAN+rVV10": 0.23, "HSE06-D3(BJ)": 0.34}, "band_edges_from_the_vacuum_eV": {"r²SCAN+rVV10": {"highest_filled": -3.93, "lowest_empty": -3.69}, "HSE06-D3(BJ)": {"highest_filled": -3.84, "lowest_empty": -3.5}}, "dipole_e_Å": 0.13, "positions_Å": "Si122 5.53 7.69 15.29; Si123 9.91 7.68 15.39; Te139 7.72 7.69 13.79; Si151 7.69 5.53 12.25; Si155 7.68 9.85 12.24"}, {"state": "Te in the top atomic layer, without that site's H", "formula": "Si₂₂₃H₄₇Te", "forms_relaxed_by_dft": 1, "bonded_neighbours_Å": {"Te11": "Si23 2.62, Si12 2.65, Si27 2.65"}, "loewdin_charges_e": {"Te11": 0.19, "mean of all atoms": 0.04}, "moments_muB": {"cell": 0.72}, "gap_eV": {"r²SCAN+rVV10": 0.03, "HSE06-D3(BJ)": 0.11}, "band_edges_from_the_vacuum_eV": {"HSE06-D3(BJ)": {"highest_filled": -3.38, "lowest_empty": -3.27}}, "dipole_e_Å": 0.63, "positions_Å": "Te11 8.31 7.67 24.79; Si12 10.94 7.68 24.45; Si23 7.81 5.65 23.19; Si27 7.79 9.72 23.19"}, {"state": "H₂ in the gas", "formula": "H₂", "bonded_neighbours_Å": {"H1": "H2 0.74"}, "loewdin_charges_e": {"H1": 0.04, "mean of all atoms": 0.04}, "homo_lumo_gap_eV": {"r²SCAN+rVV10": 10.91, "HSE06-D3(BJ)": 11.48}}]}, "notes_on_the_results": {"doubts": ["The slab is bonded otherwise in the state “Te in the third atomic layer (under a dimer row)” than in “Te in the ninth atomic layer” (Si23–Te39 parted), so the energy between them includes that rebuilding."]}, "run_times": ["r²SCAN+rVV10 relaxation in our DFT code, with the learned potential PET-MAD choosing the steps, 15 runs (272 atoms): 222 to 959 s each on 16 vCPUs (AMD EPYC, Intel Xeon).", "r²SCAN+rVV10 single point in our DFT code, with a search for lower electronic states, 14 runs (271 to 272 atoms): 311 to 2,202 s each on 16 vCPUs (AMD EPYC, Intel Xeon).", "a run of our DFT code that needed more memory, 7 runs (271 to 272 atoms): 243 to 946 s each on 16 vCPUs (AMD EPYC, Intel Xeon).", "r²SCAN+rVV10 single point in our DFT code, with a search for lower electronic states, 2 runs (272 atoms): 596 to 1,048 s each on 32 vCPUs (Intel Xeon).", "r²SCAN+rVV10 relaxation in our DFT code, with the learned potential PET-MAD choosing the steps (271 atoms): 856 s on 32 vCPUs (Intel Xeon).", "r²SCAN+rVV10 relaxation of a molecule in our DFT code, with the learned potential PET-MAD choosing the steps (2 atoms): 15 s on 8 vCPUs (AMD EPYC).", "r²SCAN+rVV10 single point of a molecule in our DFT code, with a search for lower electronic states (2 atoms): 18 s on 8 vCPUs (AMD EPYC).", "rev-vdW-DF2 single point in our DFT code, with a search for lower electronic states, 9 runs (271 to 272 atoms): 171 to 1,016 s each on 16 vCPUs (AMD EPYC, AMD EPYC 9755, Intel Xeon).", "RPBE single point in our DFT code, with a search for lower electronic states, 9 runs (271 to 272 atoms): 157 to 867 s each on 16 vCPUs (AMD EPYC, Intel Xeon).", "HSE06-D3(BJ) single point in our DFT code, with a search for lower electronic states, 9 runs (271 to 272 atoms): 37 to 45 s each on one H100.", "rev-vdW-DF2 single point of a molecule in our DFT code, with a search for lower electronic states (2 atoms): 9 s on 8 vCPUs (AMD EPYC).", "RPBE single point of a molecule in our DFT code, with a search for lower electronic states (2 atoms): 6 s on 8 vCPUs (AMD EPYC).", "HSE06-D3(BJ) single point of a molecule in our DFT code, with a search for lower electronic states (2 atoms): 9 s on 8 vCPUs (AMD EPYC).", "ωB97M-V single point of a molecule in our DFT code, with a search for lower electronic states (2 atoms): 22 s on 8 vCPUs (AMD EPYC)."]}